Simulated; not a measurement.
{"formula": "Cu2ZrTeSeS", "space_group": "C2/m", "property": "spin–orbit splittings at the band edges", "method": {"name": "r²SCAN with spin–orbit coupling", "program": "dft", "known_error": "In our tests on 11 semiconductors with no atom heavier than tellurium, r²SCAN's split-off energies were typically 5% under the measured ones (in Carrier and Wei, arXiv:cond-mat/0403409), while its gaps are usually too narrow, and its spin splittings have had only one test against measurement (Sakano et al., arXiv:1205.3005)."}, "notes": ["The bands, and so the gap, were made self-consistent with spin–orbit coupling, with no atom moved.", "The crystal has an inversion, which with time reversal keeps every level twofold, so no band's spins are split.", "Coordinates of k are in the reciprocal axes of the conventional cell.", "The remaining notes are on the crystal's structure and ground state.", "r²SCAN puts Cu's and Ag's filled d levels too high, so such a compound's gap is typically 0.6 to 1.1 eV too narrow, and can close."], "structure": {"cell": {"a": 19.241, "b": 3.913, "c": 6.917, "beta": 96.8}, "sites": [["Cu", "4i", 0.0418, 0, 0.1625], ["Cu", "4i", 0.2861, 0, 0.5693], ["Zr", "4i", 0.3543, 0, 0.9557], ["Te", "4i", 0.4197, 0, 0.6145], ["Se", "4i", 0.2467, 0, 0.2179], ["S", "4i", 0.0841, 0, 0.8671]], "relaxed_in": "r²SCAN", "starting_structure": "a calculated one from the Open Quantum Materials Database"}, "values": {"r²SCAN_gap_without_the_coupling_eV": 0.29, "r²SCAN_gap_with_the_coupling_eV": 0.29, "valence_top_at": "zone-boundary point k = (1, 0, 0)", "conduction_bottom_at": "zone-boundary point k = (0, 0, 0.5)", "valence_spin_splitting_meV": 0, "valence_spin_splitting_coefficient_α_eV_Å": 0, "conduction_spin_splitting_meV": 0, "conduction_spin_splitting_coefficient_α_eV_Å": 0}, "ground_state": {"method": "r²SCAN", "program": "dft", "energy_above_hull_meV_per_atom": 45, "magnetic_order": "none"}, "notes_on_the_results": {"notes": ["Without the coupling, neither edge is a threefold level that lies clear of the other bands, so no split-off energy is given."]}, "run_times": {"this_property": ["r²SCAN+SOC single point with band energies (12 atoms, 60 k-points, with a search for the band edges over many further k-points): 13 s on 16 vCPUs (AMD EPYC)."]}}